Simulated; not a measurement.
{"material": "amorphous Ge₄₄As₂₆Se₂₀Te₁₀", "nominal_atomic_percent": {"As": 26.0, "Ge": 44.0, "Se": 20.0, "Te": 10.0}, "how_its_cells_were_made": "A learned potential (a NEP) cooled 6 melts of about 100 atoms (starting temperature 1200 K) at 0.7 K/ps, under 0.3 GPa, and another, PET-MAD, annealed them. VASP, in r²SCAN+rVV10 without spin, then relaxed each glass's atoms and volume at 0 K. The melts were cooled under a load, which was chosen to bring six trial glasses near their measured densities. So fast a quench leaves more disorder than a real glass has, and the composition may really crystallise or unmix.", "cell": "Number 4 of 6. One cell's values scatter about the glass's.", "atoms_in_the_cell": {"As": 26, "Ge": 44, "Se": 20, "Te": 10}, "structure": {"method": "A learned potential's quench, last relaxed in r²SCAN+rVV10 by our DFT code.", "cubic_cell_side_angstrom": 13.817, "positions_angstrom": {"As": [[2.3, 9.53, 6.25], [10.89, 5.36, 1.17], [9.76, 8.4, 13.15], [10.5, 4.22, 6.8], [8.64, 5.01, 2.21], [0.23, 4.39, 5.25], [11.39, 11.88, 6.55], [4.38, 7.18, 4.47], [9.91, 10.99, 8.31], [12.96, 9.65, 1.33], [11.75, 3.2, 2.02], [4.75, 9.0, 6.09], [9.06, 2.8, 9.68], [2.67, 4.04, 5.91], [9.31, 10.35, 11.81], [2.99, 2.45, 0.64], [8.49, 7.28, 3.33], [11.59, 11.66, 0.84], [1.7, 1.64, 2.6], [10.6, 8.63, 1.67], [8.59, 0.64, 6.78], [10.44, 1.15, 8.38], [5.45, 3.3, 7.33], [0.89, 3.87, 9.64], [11.73, 1.62, 0.12], [7.02, 8.8, 1.82]], "Ge": [[3.42, 10.8, 13.29], [1.52, 4.16, 13.45], [13.56, 9.48, 8.66], [10.03, 13.01, 9.78], [13.17, 9.88, 3.81], [6.51, 13.58, 2.79], [5.78, 3.27, 13.62], [5.83, 5.48, 8.47], [3.32, 13.66, 5.9], [2.62, 11.49, 4.87], [4.37, 11.09, 3.25], [7.46, 7.68, 13.49], [0.3, 3.67, 2.9], [11.78, 10.92, 12.17], [10.87, 9.99, 4.92], [6.65, 3.75, 5.23], [5.77, 7.82, 11.66], [7.67, 11.37, 1.87], [7.53, 5.23, 0.01], [6.22, 10.85, 4.87], [7.15, 1.84, 8.4], [8.11, 13.48, 11.31], [3.24, 2.05, 4.54], [4.66, 8.74, 2.6], [4.05, 6.7, 13.05], [9.56, 6.35, 7.75], [12.99, 5.75, 9.66], [11.03, 6.74, 11.43], [6.68, 6.22, 4.74], [3.83, 8.65, 9.78], [9.99, 10.87, 2.57], [1.42, 8.96, 10.44], [2.68, 5.27, 11.47], [7.87, 11.75, 13.17], [11.21, 7.85, 6.48], [12.74, 13.72, 1.59], [13.74, 2.41, 12.68], [6.65, 5.49, 10.86], [8.95, 2.73, 5.49], [0.96, 12.21, 1.51], [1.41, 2.68, 7.55], [3.54, 12.42, 1.36], [10.1, 1.89, 3.38], [6.01, 11.58, 8.37]], "Se": [[5.67, 12.95, 6.24], [10.37, 4.67, 12.74], [13.46, 2.16, 6.0], [8.92, 6.76, 10.03], [0.46, 12.11, 4.03], [1.21, 8.4, 4.28], [13.59, 11.52, 7.45], [11.69, 0.16, 3.8], [12.93, 2.44, 10.43], [3.63, 10.87, 8.61], [7.24, 7.02, 7.02], [5.38, 2.61, 3.53], [4.78, 3.68, 11.39], [8.69, 1.91, 11.85], [11.29, 9.39, 9.48], [11.95, 13.13, 11.16], [5.09, 5.42, 1.06], [5.32, 0.01, 0.65], [0.76, 5.52, 1.48], [0.41, 7.1, 11.54]], "Te": [[5.69, 10.67, 11.92], [3.4, 6.52, 8.19], [8.48, 1.13, 1.49], [13.72, 7.09, 7.44], [2.0, 0.78, 12.68], [2.8, 8.52, 0.7], [1.16, 11.07, 11.96], [10.94, 5.79, 4.74], [2.45, 0.41, 8.3], [5.84, 0.1, 9.96]]}}, "density": {"method": "The volume that VASP's r²SCAN+rVV10 gave after the learned potential's quench.", "known_error": "It was about 4% under the measured density in 32 chalcogenide glasses and films.", "g_per_cm3": 5.04}, "thermal_conductivity": {"method": "Calculated by the harmonic theory of Allen and Feldman, in r²SCAN+rVV10 without spin, by our plane-wave PAW DFT code. That relaxed the cell's atoms again at its volume, to 0.003 eV/Å, and found its force constants by perturbation theory, at 300 eV and Γ. They were interpolated to 4×4×4 wavevectors. The long-ranged forces of the Born charges are left out in this cell, and the levels there are smeared by 0.05 eV. A mode's diffusivity sums its couplings to the others by the heat flux, and we gave that sum's delta function a Gaussian's standard deviation of 0.45 meV, which is four spacings of the lower half of the modes. The modes have Bose–Einstein statistics, and the structure is frozen at every temperature. Anharmonicity, the long free paths of sound waves, any electrons' heat and a film's interfaces are left out.", "known_error": "It usually reads low, and it failed its check on changes. For about 35 chalcogenide glasses and films at room temperature, it gave a median of about 0.75 of the measured value, and 0.6 to 1.15 for eight in ten. Most bulk selenides read about 0.7, as did Ge₂Sb₂Te₅, the best-measured film, while one laboratory's films and two Te-rich glasses mostly read high. It followed the changes among bulk Ge–Ga–Se glasses, but among like tellurides it did worse than assuming none. Other temperatures are unchecked, and many such glasses soften or crystallise below 600 K.", "at_300_k_w_per_m_k": 0.201, "along_x_y_and_z_at_300_k_w_per_m_k": [0.208, 0.188, 0.206], "by_temperature_w_per_m_k": {"100 K": 0.178, "150 K": 0.191, "200 K": 0.197, "250 K": 0.199, "300 K": 0.201, "400 K": 0.202, "500 K": 0.203, "600 K": 0.203}, "notes_on_the_results": {"cautions": ["Its response to a field was very uneven, or off by over 10% by the program's estimate, so it was run again without the field."]}}, "run_times": ["r²SCAN+rVV10 relaxation, perturbation theory with a field and Allen–Feldman sums in our DFT code (100 atoms): 1,364 s on 16 vCPUs (AMD EPYC).", "r²SCAN+rVV10 relaxation, perturbation theory and Allen–Feldman sums in our DFT code (100 atoms): 747 s on 16 vCPUs (AMD EPYC)."]}